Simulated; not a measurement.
{"step": "NH3* + I* → NH2* + HI*", "face": "Al₃Ti(110)", "about": "Part of a network of reactions for the thermal atomic layer deposition of Al3Ti on itself. The slab was cut from the crystal at rev-vdW-DF2's lattice (a = 3.833, c = 8.610 Å), and is 8.1 Å thick, with its lowest 57% of atoms held and Al outermost. In rev-vdW-DF2 it had the lowest surface energy of 23 endings of 9 low-index faces that aren't polar, each in its smallest cell, at chemical potentials midway between those of the film's equilibria with its two neighbouring solids. In rev-vdW-DF2's tests of this slab with Cl, CO and an adatom, a finer k-mesh than the energies' moved an energy of adsorption by up to 0.03 eV (1.9%), a wider cell (where the site was the same) by 0.007 eV (0.5%), and more held layers by 0.07 eV (4.5%), where the percentages are of those energies' mean size.", "method": "Plane-wave PAW DFT in our DFT code. rev-vdW-DF2 made the structures and vibrations, from starts that learned potentials proposed, and r²SCAN+rVV10, optB88-vdW and RPBE are single points on those structures. optB88-vdW is close kin to rev-vdW-DF2, so their agreement shows little, and RPBE has no dispersion, so it binds large fragments too weakly. A star marks what is adsorbed. Each fragment is alone in its cell on a clean face, where a film that grows is crowded and rough. Energies are electronic, with no zero-point energy unless they say so. The slab is Al66Ti18, with its lowest 48 atoms held, in a cell of 1.40 nm² by 25 Å, with a dipole correction. Its k-mesh is 2×2 shifted for structures and 3×3 shifted for energies, which are extrapolated from a Gaussian smearing of 0.2 eV. Each energy had a search for lower electronic states. rev-vdW-DF2's also tested for a magnet, and the other methods have spin only where it found one. Wavenumbers are with the slab held still, so by the reduced mass the stretch of a bond to one of its atoms is too low, by up to about half where that atom is much the lighter. Reactants and products are each at their lowest found, and apart, from runs that aren't among those timed here. Atoms count as bonded within 1.22 times the sum of their covalent radii plus 0.1 Å, and hollows of different stacking aren't told apart.", "search": "The learned potential PET-MAD began 36 scans and 80 guesses with the bonds half made, and refined the lowest. Another learned potential climbed from 32 copies of the lowest tops. DFT tried 3 of the lowest paths, and a lower one may exist. Moves between sites and conformers are taken to be faster than the step. One calculator jumped between all these structures, which is the likely cause of any warning on its trajectory's energy.", "known_errors": ["Against 15 barriers of small molecules on Ru, Rh, Ir and NiAl, derived from measurements (three are those of functionals that match molecular beams, one of them RPBE), the mean absolute error was 0.41 eV (46% of the mean size) in rev-vdW-DF2, 0.50 (55%) in r²SCAN+rVV10, 0.35 (39%) in optB88-vdW and 0.16 (18%) in RPBE. On average rev-vdW-DF2 put the 7 from the gas 0.56 eV (77%) too low, the 5 splittings on the surface 0.29 eV (31%) too low and the 3 recombinations 0.28 eV (22%) too high. In rev-vdW-DF2, 29 differences between them of over 0.2 eV (0.87 on average) were 58% off, and 86% had the right sign. So rev-vdW-DF2 missed our pass mark (0.2 eV and 25%, with differences under 50% off and 85% right in sign). RPBE met it. Trends between faces are barely tested. No measured case had a halogen, a precursor or a large ligand, or was on Mo or a silicide.", "A random 162 steps were searched again on PET-MAD alone, about three times as hard and from another seed. In rev-vdW-DF2 its top was over 0.1 eV lower (about 14% of a typical barrier) in 24, and that much higher in 11. Only 10 of the lower ones were converged saddles that lead to the products, and those were at most 0.5 eV lower.", "As a test of the program alone, VASP made r²SCAN+rVV10 single points on the same structures for 1099 steps of smaller fragments without spin. Its barriers differed from our DFT code's by a mean 0.004 eV (0.6% of their mean size), and by at most 0.03."], "outcome": "The top is a saddle that was converged on DFT's forces, with a negative curvature along its mode. DFT relaxations from its two sides gave the structures before and after it. Those could stop at 0.05 eV/Å, so either may be a shelf and no true minimum.", "top_above_the_reactants_eV": {"rev-vdW-DF2": 1.45, "r²SCAN+rVV10": 1.58, "optB88-vdW": 1.45, "RPBE": 1.53, "range": "0.13 eV, 9% of their mean size (0.13 eV without RPBE)"}, "reaction_energy_eV": {"rev-vdW-DF2": 1.05, "r²SCAN+rVV10": 1.15, "optB88-vdW": 1.01, "RPBE": 1.12, "range": "0.14 eV, 13% of their mean size (0.14 eV without RPBE)", "signs": "agree"}, "rates": {"about": "By transition-state theory, at kT/h over the highest in free energy of the top and the two sides, with no tunnelling, diffusion or count of equivalent paths. Where two fragments meet, a constant is per site, and is to be multiplied by both coverages. The adsorbate's atoms vibrate harmonically on a rigid slab, with imaginary modes and those under 50 cm⁻¹ raised to that, which understates the entropy of what is loosely bound.", "°C": [200, 300, 400], "forward": {"rev-vdW-DF2_zero_point_change_to_the_top_eV": -0.18, "rev-vdW-DF2_prefactor_over_the_top_at_300_°C_per_s": "4.6e+11", "log10_rate_constant_per_s": {"rev-vdW-DF2": [-1.8, 0.5, 2.2], "r²SCAN+rVV10": [-3.2, -0.6, 1.2], "optB88-vdW": [-1.8, 0.6, 2.2], "RPBE": [-2.7, -0.2, 1.6], "range": [1.4, 1.2, 1.0], "range_without_RPBE": [1.4, 1.2, 1.0]}}, "backward": {"rev-vdW-DF2_zero_point_change_to_the_top_eV": -0.03, "rev-vdW-DF2_prefactor_over_the_top_at_300_°C_per_s": "2.2e+12", "log10_rate_constant_per_s": {"rev-vdW-DF2": [8.4, 9.1, 9.5], "r²SCAN+rVV10": [8.1, 8.9, 9.4], "optB88-vdW": [8.0, 8.8, 9.3], "RPBE": [8.2, 8.9, 9.4], "range": [0.4, 0.3, 0.2], "range_without_RPBE": [0.4, 0.3, 0.2]}}}, "in_rev-vdW-DF2": {"apart": {"NH3*": "N to 1 Al", "I*": "I to 2 Al", "HI*": "no bond to the slab", "NH2*": "N to 2 Al"}, "along_the_path": {"before": {"eV_against_the_top_on_the_structures_mesh": -1.58, "parting_N1–H2_Å": 1.03, "forming_H2–I5_Å": 2.85, "bonded": "N to 1 Al; I to 2 Al"}, "top": {"eV_against_the_top_on_the_structures_mesh": 0.0, "parting_N1–H2_Å": 1.67, "forming_H2–I5_Å": 1.76, "bonded": "N to 2 Al; I to 1 Al"}, "after": {"eV_against_the_top_on_the_structures_mesh": -0.49, "parting_N1–H2_Å": 3.22, "forming_H2–I5_Å": 1.74, "bonded": "N to 2 Al"}}, "at_the_top": {"bonds_to_the_slab_Å": {"N1–Al(s)": [1.98, 2.35], "I5–Al(s)": [3.1]}, "own_bonds_Å": {"N1–H3": 1.03, "N1–H4": 1.03, "H2–I5": 1.76}, "bader_charge_e": -0.85, "bader_charges_e": {"N1": -1.47, "H2": 0.12, "H3": 0.37, "H4": 0.37, "I5": -0.24}, "work_function_eV": {"clean": 4.3, "with_it": 4.11}, "largest_move_of_a_slab_atom_Å": 0.08, "wavenumbers_cm-1": "431i 16 39 54 115 369 505 574 594 732 917 1178 1475 3323 3427", "structure_Å": "N1 0.00 0.00 1.68; H2 -1.47 0.10 2.46; H3 0.31 0.82 2.21; H4 0.23 -0.86 2.20; I5 -3.11 0.25 3.09; Al(s) -1.06 0.08 0.01; Al(s) 1.65 0.09 0.01; Al(s) -3.78 0.10 0.06"}}, "notes_on_the_results": {"doubts": ["The minimum just before the top, with the reactants side by side, lies 0.12 eV below them apart, so the barrier from there is that much higher."]}, "run_times": ["a search for a fragment's poses with the learned potential PET-MAD (88 atoms): 188 s on 16 vCPUs (Intel Xeon).", "a search for a step's saddles with the learned potential PET-MAD (89 atoms): 2,124 s on 16 vCPUs (AMD EPYC).", "rev-vdW-DF2 search for a saddle and its ends in our DFT code, with the learned potential PET-MAD choosing the steps, 2 runs (89 atoms): 370 to 673 s each on 16 vCPUs (AMD EPYC).", "rev-vdW-DF2 relaxation of a slab in our DFT code (84 atoms): 22 s on 16 vCPUs (AMD EPYC).", "rev-vdW-DF2 single point on a slab in our DFT code, with a search for lower electronic states, 3 runs (84 to 89 atoms): 16 to 552 s each on 16 vCPUs (AMD EPYC, Intel Xeon).", "r²SCAN+rVV10 single point on a slab in our DFT code, with a search for lower electronic states, 2 runs (84 to 89 atoms): 87 to 105 s each on 16 vCPUs (AMD EPYC).", "optB88-vdW single point on a slab in our DFT code, with a search for lower electronic states, 2 runs (84 to 89 atoms): 23 to 52 s each on 16 vCPUs (AMD EPYC).", "RPBE single point on a slab in our DFT code, with a search for lower electronic states, 2 runs (84 to 89 atoms): 21 to 66 s each on 16 vCPUs (AMD EPYC).", "searches for saddles and their ends with a learned potential, and not DFT (89 atoms): 26 s on one shared H100.", "rev-vdW-DF2 force constants of an adsorbate by finite differences in our DFT code (89 atoms): 1,078 s on 16 vCPUs (Intel Xeon)."]}